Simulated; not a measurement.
{"material": "amorphous Si₇₃Al₂₇ oxynitride with 63% N", "nominal_atomic_percent": {"Al": 11.17, "N": 36.95, "O": 21.7, "Si": 30.19}, "how_its_cells_were_made": "The learned potential PET-MAD-S 1.6 cooled 6 melts of about 100 atoms (starting temperature 3900 to 4200 K) at 86 to 93 K/ps, with its pressure corrected to DFT's, to 45% of their starting temperature, and then to 300 K in a few ps. VASP, in r²SCAN+rVV10 without spin, then relaxed each glass's atoms and volume at 0 K. Springs kept the hot anions from pairing. So fast a quench leaves more disorder than a real glass has, and the composition may really crystallise or unmix.", "cell": "Number 4 of 6. One cell's values scatter about the glass's.", "atoms_in_the_cell": {"Al": 11, "N": 37, "O": 23, "Si": 31}, "structure": {"method": "A learned potential's quench, last relaxed in r²SCAN+rVV10 by our DFT code.", "cubic_cell_side_angstrom": 10.505, "positions_angstrom": {"Al": [[8.8, 0.34, 3.01], [6.26, 8.82, 8.75], [2.43, 7.13, 10.03], [9.35, 8.14, 3.32], [4.24, 3.61, 8.08], [1.95, 4.23, 5.92], [5.57, 5.56, 3.22], [6.26, 4.53, 5.67], [7.56, 3.87, 8.07], [3.88, 0.06, 2.75], [4.69, 9.7, 0.29]], "N": [[9.35, 1.56, 4.28], [6.04, 7.49, 7.49], [3.73, 1.84, 7.71], [2.12, 10.25, 9.07], [1.12, 0.78, 0.99], [9.97, 10.25, 10.06], [1.53, 1.41, 3.7], [3.92, 0.97, 0.88], [2.55, 5.38, 0.13], [5.21, 6.16, 9.92], [0.12, 4.56, 1.84], [6.83, 1.28, 4.14], [4.7, 9.85, 8.87], [6.16, 2.51, 1.77], [2.99, 4.77, 7.34], [4.11, 1.62, 3.63], [9.47, 3.92, 7.75], [0.6, 10.42, 5.37], [5.78, 4.52, 7.46], [9.95, 8.0, 5.05], [7.6, 9.99, 8.74], [5.7, 3.91, 4.07], [2.56, 3.27, 1.87], [7.69, 5.58, 8.76], [2.51, 9.32, 3.04], [2.69, 7.57, 8.25], [10.07, 2.67, 10.03], [0.5, 3.11, 5.72], [9.76, 5.24, 4.87], [6.19, 0.64, 6.79], [3.79, 8.03, 0.81], [6.02, 7.17, 2.41], [1.31, 8.3, 0.55], [4.68, 3.48, 9.99], [7.87, 3.52, 5.81], [8.71, 1.43, 1.52], [5.94, 8.95, 4.82]], "O": [[9.05, 6.55, 2.7], [4.68, 5.16, 1.74], [9.01, 1.34, 7.6], [7.01, 2.32, 8.79], [5.39, 9.8, 2.24], [2.28, 2.47, 9.79], [2.07, 6.45, 2.49], [7.89, 9.2, 2.96], [3.91, 7.12, 5.88], [10.16, 5.52, 9.86], [10.28, 9.7, 2.92], [8.31, 3.71, 3.1], [0.92, 1.78, 7.82], [8.31, 9.99, 5.64], [8.99, 7.8, 9.42], [9.88, 6.53, 7.32], [1.5, 6.17, 5.93], [6.15, 8.53, 0.04], [6.12, 6.23, 5.0], [3.59, 9.86, 6.71], [8.23, 4.1, 0.65], [2.73, 3.91, 4.42], [10.0, 9.25, 7.55]], "Si": [[10.37, 6.58, 5.78], [8.03, 2.51, 4.49], [4.97, 2.33, 0.62], [2.38, 8.01, 1.89], [9.84, 4.23, 0.28], [1.21, 10.21, 3.73], [10.0, 1.21, 0.44], [1.85, 4.97, 1.63], [10.04, 2.45, 8.31], [6.77, 10.43, 5.35], [7.47, 0.98, 8.01], [4.23, 4.96, 0.19], [1.09, 9.86, 10.44], [9.54, 5.08, 3.14], [3.15, 9.2, 8.18], [7.84, 2.88, 1.62], [9.18, 6.3, 8.79], [9.13, 9.33, 8.93], [6.12, 6.0, 8.41], [0.38, 1.62, 4.96], [6.29, 8.69, 3.1], [9.56, 3.95, 6.07], [2.72, 2.61, 3.48], [2.87, 6.43, 6.96], [5.37, 7.24, 0.78], [5.59, 2.35, 3.48], [2.36, 1.92, 0.79], [2.28, 1.42, 8.55], [5.5, 7.53, 5.86], [4.63, 0.45, 7.43], [9.85, 9.45, 5.97]]}}, "density": {"method": "The volume that VASP's r²SCAN+rVV10 gave after the learned potential's quench.", "known_error": "It was 4% from the measured density (root mean square) in 45 oxide glasses and dense films.", "g_per_cm3": 2.94}, "thermal_conductivity": {"method": "Calculated by the harmonic theory of Allen and Feldman, in r²SCAN+rVV10 without spin, by our plane-wave PAW DFT code. That relaxed the cell's atoms again at its volume, to 0.003 eV/Å, and found its force constants by perturbation theory, at 500 eV and Γ. They were interpolated to 4×4×4 wavevectors, with the long-ranged forces of the Born charges. A mode's diffusivity sums its couplings to the others by the heat flux, and we gave that sum's delta function a Gaussian's standard deviation of 1.7 meV, which is four spacings of the lower half of the modes. The modes have Bose–Einstein statistics, and the structure is frozen at every temperature. Anharmonicity, the long free paths of sound waves, any electrons' heat and a film's interfaces are left out.", "known_error": "It usually reads low, and it failed its check on films. For about 55 bulk oxide glasses at room temperature, it gave a median 0.8 of the measured value, and 0.65 to 1.1 for eight in ten. About a quarter of those were measured as diffusivities, which we multiplied by our own heat capacities. For 19 oxide and nitride films the median was 0.8 too, but that range was 0.5 to 1.6, and it predicted the changes between one laboratory's films no better than assuming none. In–Zn and In–Ga–Zn oxides read 0.45 to 0.75, and no oxide of Hf or Zr could be checked. Other temperatures are nearly unchecked, and the cold values can be much lower still, as Si₃N₄'s was at 100 K.", "cautions": ["Some of these results are doubtful; see the notes after them."], "at_300_k_w_per_m_k": 1.34, "along_x_y_and_z_at_300_k_w_per_m_k": [1.25, 1.61, 1.16], "by_temperature_w_per_m_k": {"100 K": 0.509, "150 K": 0.808, "200 K": 1.04, "250 K": 1.21, "300 K": 1.34, "400 K": 1.51, "500 K": 1.62, "600 K": 1.68}, "notes_on_the_results": {"cautions": ["In this cell, halving or doubling the Gaussian changes the value at 100 K by 16%."]}}, "dielectric_response": {"method": "Perturbation theory in r²SCAN+rVV10 by our DFT code, on a shifted 2×2×2 mesh, with the ions' part from the harmonic modes at Γ. One soft mode can dominate that part in a cell.", "known_error": "These weren't themselves checked against measurements. In 356 oxide cells both constants were a median 2% above those of a method in VASP, whose static constant erred by about 25% against measured oxides. That one was 1.6 to 1.8 times too high for five of nine films with much La or Zr, and only 0.4 to 0.6 of the four highest measured constants, those of Nb₂O₅, SrTa₂O₆, LaLuO₃ and a bismuth borate.", "electronic_dielectric_constant": 3.48, "static_dielectric_constant": 7.84, "mean_born_charges_e": {"Al": 2.75, "N": -2.3, "O": -1.95, "Si": 3.21}}, "run_times": ["r²SCAN+rVV10 relaxation, perturbation theory with a field and Allen–Feldman sums in our DFT code (102 atoms): 234 s on 16 vCPUs (AMD EPYC)."]}